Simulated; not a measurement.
{"formula": "Tl2Hg3Te4", "space_group": "C2/c", "property": "an insulator's quasiparticle gap, as photoemission measures it", "method": {"name": "a repeat of G₀W₀, starting from the crystal as relaxed in r²SCAN+rVV10", "program": "VASP 6.6.1", "settings": {"start": "r²SCAN"}, "as_run": ["G₀W₀ was repeated only on a coarser k-mesh and with the smaller bases, with no estimate of the repeat's own error. The corrections for finer meshes and for the largest basis are our DFT code's in both results, and are unchecked."], "by_quantity": ["band gap, least direct gap: G₀W₀ from r²SCAN"], "the_first_calculation_in_general": "One step of many-body perturbation theory corrects a starting functional's band edges for screened exchange and correlation. Excitons, phonons and spin–orbit coupling, which usually lower absorption edges, are left out. Started from r²SCAN it averaged 0.1 eV above 24 simple solids' measured gaps, and started from HSE06 0.3, scattering by 0.2. From r²SCAN, shallow filled d levels left gaps too narrow, by 1.4 eV in CuCl and 0.5 in ZnO, probably partly because our basis is incomplete. Our DFT code calculates the quasiparticle levels. Our own scripts extrapolate them in plane waves and k-points, interpolate the corrections onto the crystal's denser bands, and for heavy atoms may estimate spin–orbit coupling from its effect in r²SCAN."}, "notes": ["VASP repeated G₀W₀ from r²SCAN on the ground state's structure, with its own PAW files, on 1 k-point. VASP also repeated the runs that extrapolate the basis, up to a cutoff of 165 eV in the screening, on a coarse mesh. The corrections for finer meshes and higher cutoffs are our DFT code's."], "caution": "Some of these results are doubtful; see the notes after them.", "values": {"band_gap_by_G₀W₀_from_r²SCAN_in_eV": 1.46, "least_direct_gap_by_G₀W₀_from_r²SCAN_in_eV": 1.46, "excess_of_the_least_direct_gap_over_the_band_gap_by_G₀W₀_from_r²SCAN_in_eV": 0}, "structure": {"cell": {"a": 12.718, "b": 7.432, "c": 13.809, "beta": 117.38}, "sites": [["Tl", "8f", 0.1561, 0.0887, 0.0424], ["Hg", "4e", 0, 0.1399, 0.25], ["Hg", "8f", 0.0571, 0.3749, 0.6521], ["Te", "8f", 0.1064, 0.3658, 0.4368], ["Te", "8f", 0.1872, 0.0964, 0.7698]], "relaxed_in": "r²SCAN+rVV10", "starting_structure": "a measured one from the Crystallography Open Database"}, "notes_on_the_results": {"notes": ["Band gap by G₀W₀: 1.46 eV with VASP's runs in place of those of our DFT code, against 1.42 from our DFT code alone.", "G₀W₀ was repeated only on a coarser k-mesh and with the smaller bases, with no estimate of the repeat's own error. The corrections for finer meshes and for the largest basis are our DFT code's in both results, and are unchecked."]}, "run_times": {"this_calculation": ["VASP, G₀W₀@r²SCAN quasiparticle energies with their ground state, 3 runs (18 atoms, 1 k-point): from 16 min (1,620 bands, 105 eV screening cutoff) to 27 min (3,000 bands, 165 eV screening cutoff) on 60 vCPUs, summing to 60 min."]}}